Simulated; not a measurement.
{"step": "Al(CH3)F2* → AlF2* + CH3*", "face": "NiAl(100)", "about": "Part of a network of reactions for the thermal atomic layer deposition of NiAl on itself. The slab was cut from the crystal at rev-vdW-DF2's lattice (a = 2.881 Å), and is 8.6 Å thick, with its lowest 57% of atoms held and Al outermost. In rev-vdW-DF2 its surface energy is 26% above that of the lowest face that was tried, (110), at chemical potentials midway between those of the film's equilibria with its two neighbouring solids. In rev-vdW-DF2's tests of this slab with Cl, CO and an adatom, a finer k-mesh than the energies' moved an energy of adsorption by up to 0.02 eV (1.4%), a wider cell (where the site was the same) by 0.007 eV (0.4%), and more held layers by 0.03 eV (1.9%), where the percentages are of those energies' mean size.", "method": "Plane-wave PAW DFT in our DFT code. rev-vdW-DF2 made the structures and vibrations, from starts that learned potentials proposed, and r²SCAN+rVV10, optB88-vdW and RPBE are single points on those structures. optB88-vdW is close kin to rev-vdW-DF2, so their agreement shows little, and RPBE has no dispersion, so it binds large fragments too weakly. A star marks what is adsorbed. Each fragment is alone in its cell on a clean face, where a film that grows is crowded and rough. Energies are electronic, with no zero-point energy unless they say so. The slab is Al48Ni36, with its lowest 48 atoms held, in a cell of 1.00 nm² by 25 Å, with a dipole correction. Its k-mesh is 2×2 shifted for structures and 3×3 shifted for energies, which are extrapolated from a Gaussian smearing of 0.2 eV. Each energy had a search for lower electronic states. rev-vdW-DF2's also tested for a magnet, and the other methods have spin only where it found one. Wavenumbers are with the slab held still, so by the reduced mass the stretch of a bond to one of its atoms is too low, by up to about half where that atom is much the lighter. Reactants and products are each at their lowest found, and apart, from runs that aren't among those timed here. Free molecules and solids were relaxed in rev-vdW-DF2 too, in cells and meshes of their own, and each method has one cutoff for them and the slab. Atoms count as bonded within 1.22 times the sum of their covalent radii plus 0.1 Å, and hollows of different stacking aren't told apart.", "search": "The learned potential PET-MAD began 18 scans and 40 guesses with the bonds half made, and refined the lowest, which it also tried at 24 other places. Another learned potential climbed from 32 copies of the lowest tops. DFT tried 2 of the lowest paths, and a lower one may exist. Moves between sites and conformers are taken to be faster than the step. One calculator jumped between all these structures, which is the likely cause of any warning on its trajectory's energy.", "known_errors": ["Against 15 barriers of small molecules on Ru, Rh, Ir and NiAl, derived from measurements (three are those of functionals that match molecular beams, one of them RPBE), the mean absolute error was 0.41 eV (46% of the mean size) in rev-vdW-DF2, 0.50 (55%) in r²SCAN+rVV10, 0.35 (39%) in optB88-vdW and 0.16 (18%) in RPBE. On average rev-vdW-DF2 put the 7 from the gas 0.56 eV (77%) too low, the 5 splittings on the surface 0.29 eV (31%) too low and the 3 recombinations 0.28 eV (22%) too high. In rev-vdW-DF2, 29 differences between them of over 0.2 eV (0.87 on average) were 58% off, and 86% had the right sign. So rev-vdW-DF2 missed our pass mark (0.2 eV and 25%, with differences under 50% off and 85% right in sign). RPBE met it. Trends between faces are barely tested. No measured case had a halogen, a precursor or a large ligand, or was on Mo or a silicide.", "In all 26 whole reactions that were checked against tabulated enthalpies (of metal halides, carbonyls and RuO₄), all four methods put the way from the gaseous precursor to the film too far uphill, by a mean 1.6 to 1.9 eV a molecule (47% to 57% of the mean size). Their spread doesn't show this error, and how it's shared among the steps is unknown.", "A random 162 steps were searched again on PET-MAD alone, about three times as hard and from another seed. In rev-vdW-DF2 its top was over 0.1 eV lower (about 14% of a typical barrier) in 24, and that much higher in 11. Only 10 of the lower ones were converged saddles that lead to the products, and those were at most 0.5 eV lower.", "As a test of the program alone, VASP made r²SCAN+rVV10 single points on the same structures for 1099 steps of smaller fragments without spin. Its barriers differed from our DFT code's by a mean 0.004 eV (0.6% of their mean size), and by at most 0.03."], "outcome": "The top is a saddle that was converged on DFT's forces, with a negative curvature along its mode. DFT relaxations from its two sides gave the structures before and after it. Those could stop at 0.05 eV/Å, so either may be a shelf and no true minimum.", "top_above_the_reactants_eV": {"rev-vdW-DF2": 0.58, "r²SCAN+rVV10": 0.67, "optB88-vdW": 0.61, "RPBE": 0.63, "range": "0.09 eV, 14% of their mean size (0.09 eV without RPBE)"}, "top_above_the_free_molecule_eV": {"rev-vdW-DF2": -1.94, "r²SCAN+rVV10": -2.23, "optB88-vdW": -1.98, "RPBE": -1.21, "range": "1.02 eV, 55% of their mean size (0.29 eV without RPBE)", "signs": "agree"}, "reaction_energy_eV": {"rev-vdW-DF2": 0.16, "r²SCAN+rVV10": 0.27, "optB88-vdW": 0.16, "RPBE": 0.09, "range": "0.18 eV, 106% of their mean size (0.11 eV without RPBE)", "signs": "agree"}, "rates": {"about": "By transition-state theory, at kT/h over the highest in free energy of the top and the two sides, with no tunnelling, diffusion or count of equivalent paths. Where two fragments meet, a constant is per site, and is to be multiplied by both coverages. The adsorbate's atoms vibrate harmonically on a rigid slab, with imaginary modes and those under 50 cm⁻¹ raised to that, which understates the entropy of what is loosely bound.", "°C": [200, 300, 400], "forward": {"rev-vdW-DF2_zero_point_change_to_the_top_eV": -0.01, "rev-vdW-DF2_prefactor_over_the_top_at_300_°C_per_s": "1.6e+12", "log10_rate_constant_per_s": {"rev-vdW-DF2": [6.2, 7.3, 8.0], "r²SCAN+rVV10": [5.2, 6.5, 7.3], "optB88-vdW": [5.8, 7.0, 7.7], "RPBE": [5.6, 6.8, 7.6], "range": [1.0, 0.8, 0.7], "range_without_RPBE": [1.0, 0.8, 0.7]}}, "backward": {"rev-vdW-DF2_zero_point_change_to_the_top_eV": 0.0, "rev-vdW-DF2_prefactor_over_the_top_at_300_°C_per_s": "5.3e+11", "log10_rate_constant_per_s": {"rev-vdW-DF2": [7.3, 8.0, 8.6], "r²SCAN+rVV10": [7.5, 8.3, 8.8], "optB88-vdW": [7.0, 7.8, 8.4], "RPBE": [6.0, 7.0, 7.7], "range": [1.5, 1.3, 1.1], "range_without_RPBE": [0.5, 0.5, 0.4]}}, "from_the_gas": {"about": "Of an ideal gas that is trapped at every collision, and then either leaves or takes this step, on 15 sites a nm².", "collisions_per_site_and_s_at_10_Pa": [9000.0, 8200.0, 7600.0], "log10_chance_per_collision": {"rev-vdW-DF2": [0.0, 0.0, 0.0], "r²SCAN+rVV10": [0.0, 0.0, 0.0], "optB88-vdW": [0.0, 0.0, 0.0], "RPBE": [0.0, 0.0, 0.0], "range": [0.0, 0.0, 0.0], "range_without_RPBE": [0.0, 0.0, 0.0]}}}, "in_rev-vdW-DF2": {"apart": {"Al(CH3)F2*": "Al to 4 Al; F to 1 Al (×2)", "AlF2*": "Al to 4 Al; F to 1 Al", "CH3*": "C to 1 Al"}, "along_the_path": {"before": {"eV_against_the_top_on_the_structures_mesh": -0.01, "parting_Al1–C2_Å": 2.24, "bonded": "Al to 4 Al; C to 1 Al; F to 1 Al"}, "top": {"eV_against_the_top_on_the_structures_mesh": 0.0, "parting_Al1–C2_Å": 2.53, "bonded": "Al to 4 Al; C to 1 Al; F to 1 Al"}, "after": {"eV_against_the_top_on_the_structures_mesh": -0.03, "parting_Al1–C2_Å": 3.1, "bonded": "Al to 3 Al; C to 1 Al; F to 1 Al"}}, "at_the_top": {"bonds_to_the_slab_Å": {"Al1–Al(s)": [2.69, 2.71, 3.01, 3.05], "C2–Al(s)": [2.06], "F7–Al(s)": [1.83]}, "own_bonds_Å": {"Al1–C2": 2.53, "C2–H3": 1.11, "C2–H4": 1.1, "C2–H5": 1.1, "Al1–F6": 1.67, "Al1–F7": 1.89}, "bader_charge_e": -1.3, "bader_charges_e": {"Al1": 1.31, "C2": -0.81, "H3": 0.01, "H4": 0.01, "H5": 0.01, "F6": -0.88, "F7": -0.96}, "work_function_eV": {"clean": 4.22, "with_it": 4.85}, "largest_move_of_a_slab_atom_Å": 0.17, "wavenumbers_cm-1": "71i 79 95 117 127 143 178 209 246 385 407 419 571 662 789 1214 1375 1411 2877 2938 2997", "structure_Å": "Al1 0.00 0.00 2.04; C2 2.46 0.59 2.21; H3 3.31 1.29 2.28; H4 2.82 -0.39 2.57; H5 1.77 0.99 2.98; F6 -0.19 -0.17 3.69; F7 -0.16 1.86 1.80; Al(s) -1.80 -0.21 0.02; Al(s) -0.18 2.27 0.01; Al(s) 2.27 0.60 0.15; Al(s) 0.60 -1.73 0.07"}}, "notes": ["No barrier was sought between the gas and its adsorbed state."], "run_times": ["a search for a fragment's poses with the learned potential PET-MAD (91 atoms): 478 s on 16 vCPUs (AMD EPYC).", "a search for a step's saddles with the learned potential PET-MAD (91 atoms): 834 s on 16 vCPUs (AMD EPYC).", "rev-vdW-DF2 search for a saddle and its ends in our DFT code, with the learned potential PET-MAD choosing the steps (91 atoms): 433 s on 16 vCPUs (AMD EPYC).", "rev-vdW-DF2 relaxation of a slab in our DFT code (84 atoms): 53 s on 16 vCPUs (Intel Xeon).", "rev-vdW-DF2 single point on a slab in our DFT code, with a search for lower electronic states, 3 runs (84 to 91 atoms): 25 to 620 s each on 16 vCPUs (AMD EPYC, Intel Xeon).", "r²SCAN+rVV10 single point on a slab in our DFT code, with a search for lower electronic states, 2 runs (84 to 91 atoms): 186 to 214 s each on 16 vCPUs (Intel Xeon).", "optB88-vdW single point on a slab in our DFT code, with a search for lower electronic states, 2 runs (84 to 91 atoms): 37 to 56 s each on 16 vCPUs (AMD EPYC, Intel Xeon).", "RPBE single point on a slab in our DFT code, with a search for lower electronic states, 2 runs (84 to 91 atoms): 31 to 58 s each on 16 vCPUs (Intel Xeon).", "searches for saddles and their ends with a learned potential, and not DFT (91 atoms): 23 s on one shared H100.", "rev-vdW-DF2 force constants of an adsorbate by finite differences in our DFT code, 2 runs (91 atoms): 266 to 615 s each on 16 vCPUs (Intel Xeon)."]}